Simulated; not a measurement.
{"formula": "K2AgCuF6", "space_group": "Fm-3m", "property": "effective masses", "method": {"name": "r²SCAN without spin–orbit coupling or phonons, as the bare bands' conductivity masses, averaged over each edge's carriers at 300 K", "program": "The DFT code and BoltzTraP2 26.3.1", "known_error": "We have no test on magnets, whose masses depend strongly on the functional."}, "notes": ["The distance to the next band is the least at one k-point, among the states within 0.1 eV of the edge.", "The masses are averaged over magnetic domains.", "The moments are held in their order, which a real crystal may have lost at 300 K. Another order, even of nearly the same energy, can halve or double a heavy mass.", "The remaining notes are on the crystal's structure and ground state.", "A non-collinear magnetic order, of which none was calculated, may be lower.", "r²SCAN can choose the wrong magnetic order, or give one to a crystal that really has none."], "caution": "Some of these results are doubtful; see the notes after them.", "structure": {"cell": {"a": 8.368}, "sites": [["K", "8c", 0.25, 0.25, 0.25], ["Ag", "4a", 0, 0, 0], ["Cu", "4b", 0.5, 0.5, 0.5], ["F", "24e", 0.2702, 0, 0]], "relaxed_in": "r²SCAN", "starting_structure": "a calculated one from the Open Quantum Materials Database"}, "values": {"electron_mass_mₑ": 1.0, "electron_density_of_states_mass_mₑ": 4.0, "effective_density_of_conduction_states_at_300_K_per_cm3": 2e+20, "distance_to_the_next_conduction_band_of_its_spin_eV": 0.5, "hole_mass_mₑ": 0.87, "hole_density_of_states_mass_mₑ": 5.8, "effective_density_of_valence_states_at_300_K_per_cm3": 3.5e+20, "distance_to_the_next_valence_band_of_its_spin_eV": 0.0}, "ground_state": {"method": "r²SCAN", "program": "dft", "energy_above_hull_meV_per_atom": 0, "magnetic_order": "antiferromagnetic"}, "notes_on_the_results": {"notes": ["The gap of these bands, 0.37 eV, is well under HSE06's, 1.22, but HSE06 can overstate the gaps of such compounds, so either may be the nearer.", "The real crystal may be a metal, without these band edges.", "The magnetic cell is twice as large as the crystal's primitive cell. That folds the bands, so the next band can be the same one, brought from another wavevector.", "The remaining notes are on the crystal's structure and ground state.", "Without a U, the gap in r²SCAN of a compound with moments on an open d shell can be several times too narrow."]}, "run_times": {"this_property": ["r²SCAN single point with band energies, 6 runs (20 atoms, 196 k-points, spin-polarised): from 11 s (bands at 28 k-points) to 1.7 min (bands at 151 k-points) on 16 vCPUs, summing to 7.2 min.", "BoltzTraP2, band interpolation and Boltzmann transport (20 atoms, 8 bands, 572 irreducible k-points): 22 s on 4 vCPUs (AMD EPYC).", "Together these used 1.9 vCPU-hours."]}}